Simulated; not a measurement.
{"formula": "MgCo6P4", "space_group": "P-6m2", "property": "vacancy", "of": {"defect": "P vacancy", "site": ["P", "3k", 0.8148, 0.1852, 0.5], "charge": 0}, "method": {"name": "r²SCAN supercell, relaxed in a fixed cell", "program": "dft", "known_error": "In 25 pure metals the vacancy's energy was 0.3 eV from the measured one on average and up to 1.1 eV off; no alloy or metallic compound was checked, and of magnetic compounds only two oxides, whose O vacancies were 0.3 and 0.9 eV too high."}, "notes": ["It is in a ferromagnetic supercell of 66 atoms that repeats every 9.3 Å.", "In the compound the chemical potential of P is at most its element's, and wherever it is lower, the vacancy costs less by as much.", "An element's sites are numbered in the order in which the structure lists them."], "caution": "The crystal's structure or ground state is in some doubt; see the notes after the results.", "structure": {"cell": {"a": 6.501, "c": 3.355}, "sites": [["Mg", "1a", 0, 0, 0], ["Co", "3j", 0.5353, 0.4647, 0], ["Co", "3k", 0.1995, 0.8005, 0.5], ["P", "1c", "1/3", "2/3", 0], ["P", "3k", 0.8148, 0.1852, 0.5]], "relaxed_in": "r²SCAN", "starting_structure": "a measured one from the Crystallography Open Database"}, "values": {"formation_energy_with_its_atom_put_in_its_element_eV": 3.1, "the_same_with_no_atom_moved_eV": 3.5, "element_as": "black P (space group Cmce; measured enthalpies usually start from red P or else from white P, which lies higher)", "change_of_net_moment_muB": -1.6}, "ground_state": {"method": "r²SCAN", "program": "dft", "energy_above_hull_meV_per_atom": 0, "magnetic_order": "ferromagnetic", "kind_of_order_is_decided_in_this_method": false}, "notes_on_the_results": {"notes": ["Of the sites that DFT relaxed, the cheapest is P2.", "Relaxing moves the nearest atoms: 6 Co by 0.07 Å outwards on average.", "A learned potential (PET-OMat) gave DFT its first guess, and found no other low minimum by pushing the atoms around this vacancy. From the undistorted crystal, DFT reached the same energy. A further site was relaxed only with that potential, which puts P1 higher, though it can misrank them.", "The remaining notes are on the crystal's structure and ground state.", "The magnetic order is undecided, since the lowest states are too close to rank with confidence. DFT often gives a metal weak moments that the real one lacks, so this one's may not be real."]}, "run_times": {"this_property": ["The learned potential PET-OMat, relaxations of a supercell with a vacancy (65 atoms, 2 defect positions): 27 s on 16 vCPUs (Intel Xeon).", "r²SCAN relaxation in a fixed cell, 3 runs (3×3×3 k-mesh, spin-polarised): from 2.3 min (65 atoms, 4 steps) to 4.2 min (65 atoms, 7 steps) on 16 vCPUs (AMD EPYC), summing to 9.2 min.", "r²SCAN single point, 3 runs (spin-polarised): from 82 s (11 atoms, 1,050 k-points) to 7.6 min (65 atoms, 175 k-points) on 16 vCPUs (AMD EPYC), summing to 11 min.", "r²SCAN single point (11 atoms, 162 k-points, spin-polarised): 12 s on 4 vCPUs (AMD EPYC).", "Together these used 5.6 vCPU-hours.", "Its runs, timed or not, include those on the perfect crystal, but not any shared ones behind its element's energy."]}}